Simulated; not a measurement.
{"series": "A molecule breaks one of a surface atom's bonds (the etchant: HCl; the proton's relay: none; the surface: Si(110), with one H on each top Si atom; the site: 1; the atom's end groups: F; the atom's bonds to the solid: 3; the kind of bond: one to the solid)", "what_changes": "the bond", "about": "These values are gathered from the members' own records, and the series may have further members that aren't given here. A pair of members is compared in the methods that have both. The methods disagree on it if two put it in opposite orders, each by more than any stated margin, and it's otherwise too close to tell if one is within that margin. Signs are counted likewise. A percentage is null where the mean size is within the margin. Agreement between methods doesn't show that they're right.", "quantities": [{"quantity": "the barrier from the lowest earlier minimum on the surface to the saddle, in eV", "methods_and_checks": ["Plane-wave PAW DFT on slabs in VASP 6.6.1, with no zero-point terms. A learned potential proposed the structures, r²SCAN+rVV10 converged them, and any other method is a single point on those. Where 17 saddles from the same search were set against experiments, mostly for small molecules on silicon and metals, r²SCAN+rVV10's energy from the gas was off by 0.38 eV on average (70% of their mean size), and too low in 16. Against seven measured activation energies of eliminations from silanes, halodisilanes and germanes in the gas, r²SCAN+rVV10 with zero-point terms was off by 0.18 eV on average (8%), and missed our mark on the changes between like reactions (0.28 eV off, or about 100% of their mean size). On those molecules ωB97M-V (7%) and CCSD(T) (5%) met our marks. The highest step of one atom's removal didn't predict the measured activation energies of eight whole etches of Si and SiO₂, and missed our mark. Three of those, all by halogens or their atoms, had a stage for which no path to a stable product was found, and the other five were off by 0.8 eV on average (about 80%). These checks, and any counts of repeated searches, are from calculations in our DFT code, another code. The quickest 26 of 28 steps that were searched afresh in both codes had the same sort of outcome, though in one a search found only a part of the path. Their r²SCAN+rVV10 barriers and other energies differed by a mean 0.018 eV (under 2%), and by at most 0.05 eV but for two reaction energies (0.13 and 0.28 eV), whose searches probably found different products. The other 2 weren't compared. RPBE has no dispersion term, so can put a state that dispersion binds, as it does a large adsorbed molecule, far too high. The methods' agreement is therefore also counted without it. A value “on a cluster” is a hybrid's on the slab, corrected to the named method on a cluster that is cut from it, and so isn't independent of that hybrid's."], "members": [{"member": "to *Si (a back bond)", "r²SCAN+rVV10": 2.08, "CCSD(T) on a cluster": 2.42, "HSE06-D3(BJ)": 2.16, "rev-vdW-DF2": 1.96, "RPBE": 2.36, "ωB97M-V on a cluster": 2.34}, {"member": "to *SiH (a chain bond)", "r²SCAN+rVV10": 1.68, "CCSD(T) on a cluster": 2.05, "HSE06-D3(BJ)": 1.84, "rev-vdW-DF2": 1.6, "RPBE": 1.86, "ωB97M-V on a cluster": 1.95}], "agreement": {"margin": 0.03, "all methods but CCSD(T) on a cluster and RPBE and ωB97M-V on a cluster": {"on_each_member's_sign": {"agree": 2, "disagree": 0}, "on_each_pair's_order": {"agree": 1, "disagree": 0}}, "all methods": {"on_each_member's_sign": {"agree": 2, "disagree": 0}, "on_each_pair's_order": {"agree": 1, "disagree": 0}}, "HSE06-D3(BJ) against r²SCAN+rVV10": {"on_each_member's_sign": {"agree": 2, "disagree": 0}, "on_each_pair's_order": {"agree": 1, "disagree": 0}, "mean_difference": 0.12, "mean_absolute_difference_as_percent_of_the_mean_size": 6.4, "mean_absolute_difference_in_changes_between_members_as_percent_of_their_mean_size": 20.0}, "rev-vdW-DF2 against r²SCAN+rVV10": {"on_each_member's_sign": {"agree": 2, "disagree": 0}, "on_each_pair's_order": {"agree": 1, "disagree": 0}, "mean_difference": -0.1, "mean_absolute_difference_as_percent_of_the_mean_size": 5.3, "mean_absolute_difference_in_changes_between_members_as_percent_of_their_mean_size": 10.0}, "CCSD(T) on a cluster against r²SCAN+rVV10": {"on_each_member's_sign": {"agree": 2, "disagree": 0}, "on_each_pair's_order": {"agree": 1, "disagree": 0}, "mean_difference": 0.355, "mean_absolute_difference_as_percent_of_the_mean_size": 18.9, "mean_absolute_difference_in_changes_between_members_as_percent_of_their_mean_size": 7.5}, "RPBE against r²SCAN+rVV10": {"on_each_member's_sign": {"agree": 2, "disagree": 0}, "on_each_pair's_order": {"agree": 1, "disagree": 0}, "mean_difference": 0.23, "mean_absolute_difference_as_percent_of_the_mean_size": 12.2, "mean_absolute_difference_in_changes_between_members_as_percent_of_their_mean_size": 25.0}, "ωB97M-V on a cluster against r²SCAN+rVV10": {"on_each_member's_sign": {"agree": 2, "disagree": 0}, "on_each_pair's_order": {"agree": 1, "disagree": 0}, "mean_difference": 0.265, "mean_absolute_difference_as_percent_of_the_mean_size": 14.1, "mean_absolute_difference_in_changes_between_members_as_percent_of_their_mean_size": 2.5}}}, {"quantity": "the largest rise on the whole way from the reactants to the products, any desorption included, in eV", "methods_and_checks": ["Plane-wave PAW DFT on slabs in VASP 6.6.1, with no zero-point terms. A learned potential proposed the structures, r²SCAN+rVV10 converged them, and any other method is a single point on those. Where 17 saddles from the same search were set against experiments, mostly for small molecules on silicon and metals, r²SCAN+rVV10's energy from the gas was off by 0.38 eV on average (70% of their mean size), and too low in 16. Against seven measured activation energies of eliminations from silanes, halodisilanes and germanes in the gas, r²SCAN+rVV10 with zero-point terms was off by 0.18 eV on average (8%), and missed our mark on the changes between like reactions (0.28 eV off, or about 100% of their mean size). On those molecules ωB97M-V (7%) and CCSD(T) (5%) met our marks. The highest step of one atom's removal didn't predict the measured activation energies of eight whole etches of Si and SiO₂, and missed our mark. Three of those, all by halogens or their atoms, had a stage for which no path to a stable product was found, and the other five were off by 0.8 eV on average (about 80%). These checks, and any counts of repeated searches, are from calculations in our DFT code, another code. The quickest 26 of 28 steps that were searched afresh in both codes had the same sort of outcome, though in one a search found only a part of the path. Their r²SCAN+rVV10 barriers and other energies differed by a mean 0.018 eV (under 2%), and by at most 0.05 eV but for two reaction energies (0.13 and 0.28 eV), whose searches probably found different products. The other 2 weren't compared. RPBE has no dispersion term, so can put a state that dispersion binds, as it does a large adsorbed molecule, far too high. The methods' agreement is therefore also counted without it. A value “on a cluster” is a hybrid's on the slab, corrected to the named method on a cluster that is cut from it, and so isn't independent of that hybrid's."], "members": [{"member": "to *Si (a back bond)", "r²SCAN+rVV10": 2.08, "CCSD(T) on a cluster": 2.42, "HSE06-D3(BJ)": 2.16, "rev-vdW-DF2": 1.96, "RPBE": 2.36, "ωB97M-V on a cluster": 2.34}, {"member": "to *SiH (a chain bond)", "r²SCAN+rVV10": 1.68, "CCSD(T) on a cluster": 2.05, "HSE06-D3(BJ)": 1.84, "rev-vdW-DF2": 1.6, "RPBE": 1.86, "ωB97M-V on a cluster": 1.95}], "agreement": {"margin": 0.03, "all methods but CCSD(T) on a cluster and RPBE and ωB97M-V on a cluster": {"on_each_member's_sign": {"agree": 2, "disagree": 0}, "on_each_pair's_order": {"agree": 1, "disagree": 0}}, "all methods": {"on_each_member's_sign": {"agree": 2, "disagree": 0}, "on_each_pair's_order": {"agree": 1, "disagree": 0}}, "HSE06-D3(BJ) against r²SCAN+rVV10": {"on_each_member's_sign": {"agree": 2, "disagree": 0}, "on_each_pair's_order": {"agree": 1, "disagree": 0}, "mean_difference": 0.12, "mean_absolute_difference_as_percent_of_the_mean_size": 6.4, "mean_absolute_difference_in_changes_between_members_as_percent_of_their_mean_size": 20.0}, "rev-vdW-DF2 against r²SCAN+rVV10": {"on_each_member's_sign": {"agree": 2, "disagree": 0}, "on_each_pair's_order": {"agree": 1, "disagree": 0}, "mean_difference": -0.1, "mean_absolute_difference_as_percent_of_the_mean_size": 5.3, "mean_absolute_difference_in_changes_between_members_as_percent_of_their_mean_size": 10.0}, "CCSD(T) on a cluster against r²SCAN+rVV10": {"on_each_member's_sign": {"agree": 2, "disagree": 0}, "on_each_pair's_order": {"agree": 1, "disagree": 0}, "mean_difference": 0.355, "mean_absolute_difference_as_percent_of_the_mean_size": 18.9, "mean_absolute_difference_in_changes_between_members_as_percent_of_their_mean_size": 7.5}, "RPBE against r²SCAN+rVV10": {"on_each_member's_sign": {"agree": 2, "disagree": 0}, "on_each_pair's_order": {"agree": 1, "disagree": 0}, "mean_difference": 0.23, "mean_absolute_difference_as_percent_of_the_mean_size": 12.2, "mean_absolute_difference_in_changes_between_members_as_percent_of_their_mean_size": 25.0}, "ωB97M-V on a cluster against r²SCAN+rVV10": {"on_each_member's_sign": {"agree": 2, "disagree": 0}, "on_each_pair's_order": {"agree": 1, "disagree": 0}, "mean_difference": 0.265, "mean_absolute_difference_as_percent_of_the_mean_size": 14.1, "mean_absolute_difference_in_changes_between_members_as_percent_of_their_mean_size": 2.5}}}, {"quantity": "the saddle's energy from the gas, in eV", "methods_and_checks": ["Plane-wave PAW DFT on slabs in VASP 6.6.1, with no zero-point terms. A learned potential proposed the structures, r²SCAN+rVV10 converged them, and any other method is a single point on those. Where 17 saddles from the same search were set against experiments, mostly for small molecules on silicon and metals, r²SCAN+rVV10's energy from the gas was off by 0.38 eV on average (70% of their mean size), and too low in 16. Against seven measured activation energies of eliminations from silanes, halodisilanes and germanes in the gas, r²SCAN+rVV10 with zero-point terms was off by 0.18 eV on average (8%), and missed our mark on the changes between like reactions (0.28 eV off, or about 100% of their mean size). On those molecules ωB97M-V (7%) and CCSD(T) (5%) met our marks. The highest step of one atom's removal didn't predict the measured activation energies of eight whole etches of Si and SiO₂, and missed our mark. Three of those, all by halogens or their atoms, had a stage for which no path to a stable product was found, and the other five were off by 0.8 eV on average (about 80%). These checks, and any counts of repeated searches, are from calculations in our DFT code, another code. The quickest 26 of 28 steps that were searched afresh in both codes had the same sort of outcome, though in one a search found only a part of the path. Their r²SCAN+rVV10 barriers and other energies differed by a mean 0.018 eV (under 2%), and by at most 0.05 eV but for two reaction energies (0.13 and 0.28 eV), whose searches probably found different products. The other 2 weren't compared. RPBE has no dispersion term, so can put a state that dispersion binds, as it does a large adsorbed molecule, far too high. The methods' agreement is therefore also counted without it. A value “on a cluster” is a hybrid's on the slab, corrected to the named method on a cluster that is cut from it, and so isn't independent of that hybrid's."], "members": [{"member": "to *Si (a back bond)", "r²SCAN+rVV10": 1.85, "CCSD(T) on a cluster": 2.19, "HSE06-D3(BJ)": 1.91, "rev-vdW-DF2": 1.74, "RPBE": 2.35, "ωB97M-V on a cluster": 2.11}, {"member": "to *SiH (a chain bond)", "r²SCAN+rVV10": 1.46, "CCSD(T) on a cluster": 1.84, "HSE06-D3(BJ)": 1.6, "rev-vdW-DF2": 1.37, "RPBE": 1.84, "ωB97M-V on a cluster": 1.73}], "agreement": {"margin": 0.03, "all methods but CCSD(T) on a cluster and RPBE and ωB97M-V on a cluster": {"on_each_member's_sign": {"agree": 2, "disagree": 0}, "on_each_pair's_order": {"agree": 1, "disagree": 0}}, "all methods": {"on_each_member's_sign": {"agree": 2, "disagree": 0}, "on_each_pair's_order": {"agree": 1, "disagree": 0}}, "HSE06-D3(BJ) against r²SCAN+rVV10": {"on_each_member's_sign": {"agree": 2, "disagree": 0}, "on_each_pair's_order": {"agree": 1, "disagree": 0}, "mean_difference": 0.1, "mean_absolute_difference_as_percent_of_the_mean_size": 6.0, "mean_absolute_difference_in_changes_between_members_as_percent_of_their_mean_size": 20.5}, "rev-vdW-DF2 against r²SCAN+rVV10": {"on_each_member's_sign": {"agree": 2, "disagree": 0}, "on_each_pair's_order": {"agree": 1, "disagree": 0}, "mean_difference": -0.1, "mean_absolute_difference_as_percent_of_the_mean_size": 6.0, "mean_absolute_difference_in_changes_between_members_as_percent_of_their_mean_size": 5.1}, "CCSD(T) on a cluster against r²SCAN+rVV10": {"on_each_member's_sign": {"agree": 2, "disagree": 0}, "on_each_pair's_order": {"agree": 1, "disagree": 0}, "mean_difference": 0.36, "mean_absolute_difference_as_percent_of_the_mean_size": 21.8, "mean_absolute_difference_in_changes_between_members_as_percent_of_their_mean_size": 10.3}, "RPBE against r²SCAN+rVV10": {"on_each_member's_sign": {"agree": 2, "disagree": 0}, "on_each_pair's_order": {"agree": 1, "disagree": 0}, "mean_difference": 0.44, "mean_absolute_difference_as_percent_of_the_mean_size": 26.6, "mean_absolute_difference_in_changes_between_members_as_percent_of_their_mean_size": 30.8}, "ωB97M-V on a cluster against r²SCAN+rVV10": {"on_each_member's_sign": {"agree": 2, "disagree": 0}, "on_each_pair's_order": {"agree": 1, "disagree": 0}, "mean_difference": 0.265, "mean_absolute_difference_as_percent_of_the_mean_size": 16.0, "mean_absolute_difference_in_changes_between_members_as_percent_of_their_mean_size": 2.6}}}, {"quantity": "the adsorption energy, in eV", "methods_and_checks": ["Plane-wave PAW DFT on slabs in VASP 6.6.1, with no zero-point terms. A learned potential proposed the structures, r²SCAN+rVV10 converged them, and any other method is a single point on those. Where 17 saddles from the same search were set against experiments, mostly for small molecules on silicon and metals, r²SCAN+rVV10's energy from the gas was off by 0.38 eV on average (70% of their mean size), and too low in 16. Against seven measured activation energies of eliminations from silanes, halodisilanes and germanes in the gas, r²SCAN+rVV10 with zero-point terms was off by 0.18 eV on average (8%), and missed our mark on the changes between like reactions (0.28 eV off, or about 100% of their mean size). On those molecules ωB97M-V (7%) and CCSD(T) (5%) met our marks. The highest step of one atom's removal didn't predict the measured activation energies of eight whole etches of Si and SiO₂, and missed our mark. Three of those, all by halogens or their atoms, had a stage for which no path to a stable product was found, and the other five were off by 0.8 eV on average (about 80%). These checks, and any counts of repeated searches, are from calculations in our DFT code, another code. The quickest 26 of 28 steps that were searched afresh in both codes had the same sort of outcome, though in one a search found only a part of the path. Their r²SCAN+rVV10 barriers and other energies differed by a mean 0.018 eV (under 2%), and by at most 0.05 eV but for two reaction energies (0.13 and 0.28 eV), whose searches probably found different products. The other 2 weren't compared. RPBE has no dispersion term, so can put a state that dispersion binds, as it does a large adsorbed molecule, far too high. The methods' agreement is therefore also counted without it. A value “on a cluster” is a hybrid's on the slab, corrected to the named method on a cluster that is cut from it, and so isn't independent of that hybrid's."], "members": [{"member": "to *Si (a back bond)", "r²SCAN+rVV10": -0.23, "CCSD(T) on a cluster": -0.23, "HSE06-D3(BJ)": -0.25, "rev-vdW-DF2": -0.23, "RPBE": -0.01, "ωB97M-V on a cluster": -0.23}, {"member": "to *SiH (a chain bond)", "r²SCAN+rVV10": -0.22, "CCSD(T) on a cluster": -0.21, "HSE06-D3(BJ)": -0.24, "rev-vdW-DF2": -0.22, "RPBE": -0.01, "ωB97M-V on a cluster": -0.22}], "agreement": {"margin": 0.03, "all methods but CCSD(T) on a cluster and RPBE and ωB97M-V on a cluster": {"on_each_member's_sign": {"agree": 2, "disagree": 0}, "on_each_pair's_order": {"agree": 0, "disagree": 0, "too_close_to_tell": 1}}, "all methods": {"on_each_member's_sign": {"agree": 0, "disagree": 0, "too_close_to_tell": 2}, "on_each_pair's_order": {"agree": 0, "disagree": 0, "too_close_to_tell": 1}}, "HSE06-D3(BJ) against r²SCAN+rVV10": {"on_each_member's_sign": {"agree": 2, "disagree": 0}, "on_each_pair's_order": {"agree": 0, "disagree": 0, "too_close_to_tell": 1}, "mean_difference": -0.02, "mean_absolute_difference_as_percent_of_the_mean_size": 8.9, "mean_absolute_difference_in_changes_between_members_as_percent_of_their_mean_size": null}, "rev-vdW-DF2 against r²SCAN+rVV10": {"on_each_member's_sign": {"agree": 2, "disagree": 0}, "on_each_pair's_order": {"agree": 0, "disagree": 0, "too_close_to_tell": 1}, "mean_difference": 0.0, "mean_absolute_difference_as_percent_of_the_mean_size": 0.0, "mean_absolute_difference_in_changes_between_members_as_percent_of_their_mean_size": null}, "CCSD(T) on a cluster against r²SCAN+rVV10": {"on_each_member's_sign": {"agree": 2, "disagree": 0}, "on_each_pair's_order": {"agree": 0, "disagree": 0, "too_close_to_tell": 1}, "mean_difference": 0.005, "mean_absolute_difference_as_percent_of_the_mean_size": 2.2, "mean_absolute_difference_in_changes_between_members_as_percent_of_their_mean_size": null}, "RPBE against r²SCAN+rVV10": {"on_each_member's_sign": {"agree": 0, "disagree": 0, "too_close_to_tell": 2}, "on_each_pair's_order": {"agree": 0, "disagree": 0, "too_close_to_tell": 1}, "mean_difference": 0.215, "mean_absolute_difference_as_percent_of_the_mean_size": 95.6, "mean_absolute_difference_in_changes_between_members_as_percent_of_their_mean_size": null}, "ωB97M-V on a cluster against r²SCAN+rVV10": {"on_each_member's_sign": {"agree": 2, "disagree": 0}, "on_each_pair's_order": {"agree": 0, "disagree": 0, "too_close_to_tell": 1}, "mean_difference": 0.0, "mean_absolute_difference_as_percent_of_the_mean_size": 0.0, "mean_absolute_difference_in_changes_between_members_as_percent_of_their_mean_size": null}}}, {"quantity": "the reaction energy, in eV", "methods_and_checks": ["Plane-wave PAW DFT on slabs in VASP 6.6.1, with no zero-point terms. A learned potential proposed the structures, r²SCAN+rVV10 converged them, and any other method is a single point on those. Where 17 saddles from the same search were set against experiments, mostly for small molecules on silicon and metals, r²SCAN+rVV10's energy from the gas was off by 0.38 eV on average (70% of their mean size), and too low in 16. Against seven measured activation energies of eliminations from silanes, halodisilanes and germanes in the gas, r²SCAN+rVV10 with zero-point terms was off by 0.18 eV on average (8%), and missed our mark on the changes between like reactions (0.28 eV off, or about 100% of their mean size). On those molecules ωB97M-V (7%) and CCSD(T) (5%) met our marks. The highest step of one atom's removal didn't predict the measured activation energies of eight whole etches of Si and SiO₂, and missed our mark. Three of those, all by halogens or their atoms, had a stage for which no path to a stable product was found, and the other five were off by 0.8 eV on average (about 80%). These checks, and any counts of repeated searches, are from calculations in our DFT code, another code. The quickest 26 of 28 steps that were searched afresh in both codes had the same sort of outcome, though in one a search found only a part of the path. Their r²SCAN+rVV10 barriers and other energies differed by a mean 0.018 eV (under 2%), and by at most 0.05 eV but for two reaction energies (0.13 and 0.28 eV), whose searches probably found different products. The other 2 weren't compared. RPBE has no dispersion term, so can put a state that dispersion binds, as it does a large adsorbed molecule, far too high. The methods' agreement is therefore also counted without it. A value “on a cluster” is a hybrid's on the slab, corrected to the named method on a cluster that is cut from it, and so isn't independent of that hybrid's."], "members": [{"member": "to *Si (a back bond)", "r²SCAN+rVV10": -0.63, "CCSD(T) on a cluster": -0.58, "HSE06-D3(BJ)": -0.55, "rev-vdW-DF2": -0.59, "RPBE": -0.18, "ωB97M-V on a cluster": -0.68}, {"member": "to *SiH (a chain bond)", "r²SCAN+rVV10": 0.07, "CCSD(T) on a cluster": 0.13, "HSE06-D3(BJ)": 0.1, "rev-vdW-DF2": 0.12, "RPBE": 0.8, "ωB97M-V on a cluster": 0.0}], "agreement": {"margin": 0.03, "all methods but CCSD(T) on a cluster and RPBE and ωB97M-V on a cluster": {"on_each_member's_sign": {"agree": 2, "disagree": 0}, "on_each_pair's_order": {"agree": 1, "disagree": 0}}, "all methods": {"on_each_member's_sign": {"agree": 1, "disagree": 0, "too_close_to_tell": 1}, "on_each_pair's_order": {"agree": 1, "disagree": 0}}, "HSE06-D3(BJ) against r²SCAN+rVV10": {"on_each_member's_sign": {"agree": 2, "disagree": 0}, "on_each_pair's_order": {"agree": 1, "disagree": 0}, "mean_difference": 0.055, "mean_absolute_difference_as_percent_of_the_mean_size": 15.7, "mean_absolute_difference_in_changes_between_members_as_percent_of_their_mean_size": 7.1}, "rev-vdW-DF2 against r²SCAN+rVV10": {"on_each_member's_sign": {"agree": 2, "disagree": 0}, "on_each_pair's_order": {"agree": 1, "disagree": 0}, "mean_difference": 0.045, "mean_absolute_difference_as_percent_of_the_mean_size": 12.9, "mean_absolute_difference_in_changes_between_members_as_percent_of_their_mean_size": 1.4}, "CCSD(T) on a cluster against r²SCAN+rVV10": {"on_each_member's_sign": {"agree": 2, "disagree": 0}, "on_each_pair's_order": {"agree": 1, "disagree": 0}, "mean_difference": 0.055, "mean_absolute_difference_as_percent_of_the_mean_size": 15.7, "mean_absolute_difference_in_changes_between_members_as_percent_of_their_mean_size": 1.4}, "RPBE against r²SCAN+rVV10": {"on_each_member's_sign": {"agree": 2, "disagree": 0}, "on_each_pair's_order": {"agree": 1, "disagree": 0}, "mean_difference": 0.59, "mean_absolute_difference_as_percent_of_the_mean_size": 168.6, "mean_absolute_difference_in_changes_between_members_as_percent_of_their_mean_size": 40.0}, "ωB97M-V on a cluster against r²SCAN+rVV10": {"on_each_member's_sign": {"agree": 1, "disagree": 0, "too_close_to_tell": 1}, "on_each_pair's_order": {"agree": 1, "disagree": 0}, "mean_difference": -0.06, "mean_absolute_difference_as_percent_of_the_mean_size": 17.1, "mean_absolute_difference_in_changes_between_members_as_percent_of_their_mean_size": 2.9}}}]}